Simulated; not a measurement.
{"formula": "ZnHf3N2", "space_group": "P6_3/mmc", "property": "band gap", "method": {"name": "HSE06, without phonons or spin–orbit coupling", "program": "dft", "known_error": "In our tests HSE06 closed several narrow gaps, of up to 0.3 eV, and an optical one of 0.75 eV. A zero can also be false where the real crystal has a lower symmetry."}, "notes": ["The calculation keeps the crystal's symmetry, so it could miss a gap that needs orbitals or charges to order, or atoms to pair."], "values": {"band_gap_eV": 0.0}, "structure": {"cell": {"a": 3.212, "c": 19.018}, "sites": [["Zn", "2b", 0, 0, 0.25], ["Hf", "2a", 0, 0, 0], ["Hf", "4f", "1/3", "2/3", 0.135], ["N", "4f", "1/3", "2/3", 0.5686]], "relaxed_in": "r²SCAN", "starting_structure": "a calculated one from the Open Quantum Materials Database"}, "ground_state": {"method": "r²SCAN", "program": "dft", "energy_above_hull_meV_per_atom": 104, "band_gap_eV": 0.0, "band_gap_with_spin_orbit_eV": 0.0, "magnetic_order": "none"}, "run_times": {"this_property": ["HSE06 single point with band energies (12 atoms, 162 k-points, bands at 11 k-points): 8.1 min on 16 vCPUs (Intel Xeon)."]}}